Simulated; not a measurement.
{"material": "amorphous SiO₂/largely crystalline HfO₂ with an oxide layer of 50% Mo and 50% Ti", "family": "dipole layers between amorphous silica and largely crystalline hafnia", "design": {"dopant": "Mo", "codopant": "Ti", "share": 50}, "added_cations_1e14_per_cm2": {"Mo": 3.63, "Ti": 3.63}, "method": "Learned potentials made this structure. NEP89 quenched the two films, and PET-MAD relaxed them, and then, with every mass set to 25 u, melted the middle of the stack at 5000 K, held it at 3200 K for 4.5 ps, cooled it to 1400 K in 9 ps and then to 100 K, and relaxed it. r²SCAN at 500 eV (PAW, Γ point, dipole correction) then relaxed it for up to 12 steps, towards 0.12 eV/Å. Atoms tagged 0 stayed where the potentials put them, and those tagged 2 moved as one body. The undoped stacks' and crystalline oxides' values were calculated beforehand in the DFT code, with the same PAW files. A threshold shift is the vacuum step of a blank, which is the same stack with a layer of HfO₂, less this stack's.", "check_against_measurements": "This method missed its check: for six elements, differences between mean shifts were 0.32 V off, where 0.25 was allowed and predicting no change gives 0.44. That supports a large change's direction, and not its size. The other quantities are unchecked. No measured shift was compared for Mo. Measured with Ti alone, in other stacks: about +0.25 V for 1 nm of its oxide (Maeng et al., Applied Physics Letters 96, 082905, 2010).", "limits": "There is no silicon channel, gate metal or fixed charge, and the layer was put at the interface by hand. The potentials have no explicit long-range electrostatics. PET-MAD's energies favour large dipoles more than r²SCAN's do, so it probably exaggerates differences between layers. The slab's free faces can set its gap. The melt's height is fixed by an assumed volume for each oxide, which the added thickness mostly repeats.", "note": "This is one small glass. Its step scatters from glass to glass by 0.6 to 1.2 V, depending on the layer, so only the mean of many is a prediction. A state's shares are as the DFT code divides it among the atoms, and another division would give other shares.", "zero_of_the_shifts": "The blank only adds HfO₂ to HfO₂, which should shift nothing, yet its vacuum step lies 0.26 ± 0.05 V from that of the stack with no layer, for an unknown cause. So the zero of these shifts is unsure by about that much, and those from the blank were mostly more negative than the measured ones.", "threshold_shift_of_all_cells_V": {"mean": -0.268, "standard_error": 0.067, "cells": 127, "mean_from_the_stack_with_no_layer": -0.002}, "r2SCAN": {"vacuum_step_hafnia_less_silica_eV": -2.018, "slab_gap_eV": 2.811, "highest_filled_state_shares": {"O": 0.95, "Si": 0.0, "Hf": 0.04, "Ti": 0.01, "Mo": 0.0}, "lowest_empty_state_shares": {"O": 0.3, "Si": 0.01, "Hf": 0.01, "Ti": 0.26, "Mo": 0.42}, "threshold_shift_V": 0.241, "largest_force_left_eV_per_angstrom": 0.268, "dopants": {"Mo": {"effective_coordination_number": 4.08, "oxygen_bond_angstrom": 1.807, "share_of_its_oxygens_on_Si": 0.16, "share_of_its_oxygens_on_Hf": 0.58}, "Ti": {"effective_coordination_number": 4.46, "oxygen_bond_angstrom": 1.89, "share_of_its_oxygens_on_Si": 0.19, "share_of_its_oxygens_on_Hf": 0.75}}, "Si_O_Si_bridges": 44, "oxygens_on_one_Si": 8, "O_O_bonds": 0}, "structure_from_the_learned_potentials": {"cell_angstrom": [10.5, 10.5, 30.0], "elements": "O O Si O Si Si Si O O O O Si O O O O O O O Si O Si O Si O Si Si O O Si O Si O O O O O Si O O Si O Si Si O O Si O O O O Si Si O O O Si O Si O O O O O O O O Si O Si Si O O O O O Hf O O Hf Hf Hf O O Hf O O O O O Hf O O Hf Hf Hf Hf O O O O O Hf O Hf O O O Hf O O O O O O O Hf Hf Hf Hf Hf O Hf Hf O O O O O O Hf O O Hf O O O Hf O O Hf O O O Ti Ti O Mo Mo Ti Ti O O O O O O O O O O Mo Mo O O O O O O O O O", "tags": "1010111001001001011010101001001001000011101110100000010011100111011000101121211111112112222112121211112112212112222211111121211111112111122111111111111111111111111111111111", "positions_angstrom": [[3.623, 1.205, 9.962], [4.858, 1.587, 7.65], [5.053, 6.986, 9.516], [4.294, 5.002, 6.729], [0.107, 2.283, 11.619], [2.823, 1.065, 11.357], [3.737, 6.013, 12.171], [9.667, 4.363, 6.133], [8.791, 8.791, 8.276], [1.242, 1.263, 11.038], [9.619, 6.216, 7.796], [8.195, 3.984, 6.754], [4.464, 6.116, 10.735], [8.882, 0.385, 5.182], [7.023, 5.058, 6.398], [10.049, 3.317, 10.469], [2.601, 3.229, 5.917], [5.432, 8.891, 12.694], [7.573, 2.499, 10.514], [2.325, 1.642, 6.018], [5.156, 4.926, 18.98], [7.65, 1.052, 6.027], [8.617, 4.235, 13.845], [9.894, 7.629, 8.533], [4.757, 5.875, 13.4], [5.708, 5.776, 6.985], [1.197, 8.036, 6.257], [9.569, 6.24, 12.62], [0.794, 8.129, 7.854], [0.125, 5.529, 6.702], [5.745, 8.343, 10.098], [8.999, 10.402, 8.282], [2.305, 1.253, 7.621], [2.847, 7.355, 12.42], [0.942, 1.291, 5.275], [7.701, 0.554, 7.579], [5.988, 5.991, 8.573], [3.509, 1.893, 8.528], [7.104, 10.387, 11.337], [7.711, 7.762, 11.559], [2.422, 3.414, 13.064], [0.524, 9.231, 5.404], [6.512, 8.852, 11.448], [4.173, 9.746, 13.339], [9.306, 1.415, 12.094], [8.339, 3.732, 8.35], [8.886, 5.88, 14.06], [3.242, 3.494, 8.537], [4.696, 9.592, 7.094], [5.389, 7.23, 6.324], [7.774, 2.646, 5.975], [4.857, 0.524, 6.392], [4.173, 8.086, 7.001], [8.226, 5.229, 10.579], [3.883, 7.493, 8.495], [3.593, 0.827, 5.409], [8.531, 3.737, 9.971], [3.219, 10.178, 12.08], [8.835, 6.629, 11.215], [1.544, 5.079, 7.362], [6.196, 0.616, 5.494], [8.456, 3.154, 16.449], [3.282, 2.242, 12.356], [9.878, 7.28, 10.131], [0.556, 6.672, 5.636], [9.119, 0.448, 9.77], [9.412, 6.038, 15.64], [10.387, 0.167, 5.762], [2.803, 8.039, 6.141], [2.924, 4.26, 7.132], [8.186, 1.039, 10.962], [10.269, 0.291, 7.372], [5.022, 2.852, 21.416], [8.546, 0.876, 22.013], [6.079, 4.543, 22.995], [3.012, 4.368, 20.284], [1.804, 6.289, 23.971], [4.978, 6.326, 21.556], [2.117, 2.837, 18.488], [1.729, 6.184, 20.2], [2.074, 3.781, 16.614], [0.105, 7.007, 17.322], [9.295, 5.42, 18.165], [8.462, 8.103, 22.015], [9.49, 1.04, 23.749], [8.301, 9.415, 15.598], [7.425, 9.799, 20.237], [6.078, 1.042, 23.002], [8.276, 2.79, 24.096], [3.134, 8.041, 23.933], [6.967, 6.295, 22.376], [5.847, 8.294, 15.56], [8.672, 8.084, 17.852], [1.805, 9.786, 23.975], [3.971, 8.059, 22.097], [6.968, 2.791, 22.377], [1.295, 2.944, 20.327], [8.274, 6.284, 24.092], [7.721, 6.27, 20.401], [5.409, 8.015, 18.909], [3.348, 9.797, 18.273], [0.359, 4.72, 20.636], [9.491, 4.541, 23.736], [6.8, 6.524, 17.062], [5.107, 10.155, 19.18], [3.13, 1.038, 23.922], [0.053, 2.782, 23.033], [1.318, 5.91, 14.183], [6.968, 9.792, 22.38], [8.439, 4.494, 22.031], [2.551, 6.212, 22.113], [8.273, 9.786, 24.102], [0.052, 6.288, 23.036], [0.052, 9.786, 23.045], [6.077, 8.042, 23.003], [0.765, 4.536, 24.809], [4.092, 4.565, 22.127], [4.03, 1.068, 22.103], [5.798, 6.304, 14.978], [8.748, 4.375, 19.955], [4.143, 3.004, 18.989], [1.355, 5.458, 17.355], [9.49, 8.041, 23.745], [8.71, 8.068, 19.91], [3.132, 4.542, 23.921], [0.076, 7.087, 19.506], [3.554, 1.08, 20.063], [2.668, 9.918, 22.153], [5.676, 1.634, 18.725], [7.674, 2.615, 20.5], [2.183, 9.672, 16.472], [5.036, 9.762, 21.293], [0.764, 1.041, 24.818], [9.169, 0.93, 20.044], [7.303, 3.918, 18.387], [3.182, 9.016, 14.484], [9.932, 2.764, 19.474], [1.803, 2.787, 23.969], [0.763, 8.035, 24.817], [4.061, 3.319, 17.016], [1.679, 9.758, 19.771], [0.48, 2.77, 16.146], [1.089, 8.872, 18.036], [2.532, 2.704, 22.107], [9.78, 1.47, 16.219], [8.005, 5.011, 16.973], [10.064, 9.564, 20.02], [7.519, 2.96, 14.598], [1.693, 7.572, 13.917], [4.39, 1.913, 15.287], [7.172, 2.167, 17.659], [6.647, 4.525, 15.501], [2.503, 8.117, 20.571], [3.132, 6.573, 18.766], [0.785, 1.001, 20.498], [7.503, 6.685, 14.088], [6.232, 1.976, 16.041], [6.461, 10.023, 17.578], [0.833, 3.067, 12.859], [6.204, 2.711, 13.542], [1.378, 7.876, 15.842], [7.225, 8.691, 16.664], [4.784, 6.458, 18.179], [0.37, 8.425, 13.327], [4.264, 6.255, 16.476], [0.504, 0.163, 16.14], [8.672, 1.069, 17.922], [2.758, 4.735, 12.211], [3.247, 0.948, 16.149], [2.95, 3.342, 14.636], [4.73, 0.575, 14.087], [8.634, 1.508, 14.676]]}, "structure_after_r2SCAN": {"cell_angstrom": [10.5, 10.5, 30.0], "elements": "O O Si O Si Si Si O O O O Si O O O O O O O Si O Si O Si O Si Si O O Si O Si O O O O O Si O O Si O Si Si O O Si O O O O Si Si O O O Si O Si O O O O O O O O Si O Si Si O O O O O Hf O O Hf Hf Hf O O Hf O O O O O Hf O O Hf Hf Hf Hf O O O O O Hf O Hf O O O Hf O O O O O O O Hf Hf Hf Hf Hf O Hf Hf O O O O O O Hf O O Hf O O O Hf O O Hf O O O Ti Ti O Mo Mo Ti Ti O O O O O O O O O O Mo Mo O O O O O O O O O", "tags": "1010111001001001011010101001001001000011101110100000010011100111011000101121211111112112222112121211112112212112222211111121211111112111122111111111111111111111111111111111", "positions_angstrom": [[3.635, 1.136, 9.92], [4.858, 1.587, 7.65], [5.046, 6.971, 9.504], [4.294, 5.002, 6.729], [0.124, 2.238, 11.598], [2.827, 1.01, 11.301], [3.761, 5.913, 12.133], [9.667, 4.363, 6.133], [8.791, 8.791, 8.276], [1.242, 1.204, 11.007], [9.619, 6.216, 7.796], [8.195, 3.984, 6.754], [4.417, 6.073, 10.682], [8.882, 0.385, 5.182], [7.023, 5.058, 6.398], [10.07, 3.296, 10.469], [2.601, 3.229, 5.917], [5.476, 8.907, 12.7], [7.592, 2.5, 10.497], [2.325, 1.642, 6.018], [5.305, 4.984, 18.838], [7.65, 1.052, 6.027], [8.798, 4.248, 13.772], [9.894, 7.629, 8.533], [4.839, 5.718, 13.298], [5.708, 5.776, 6.985], [1.197, 8.036, 6.257], [9.671, 6.263, 12.554], [0.794, 8.129, 7.854], [0.125, 5.529, 6.702], [5.743, 8.304, 10.122], [8.999, 10.402, 8.282], [2.305, 1.253, 7.621], [2.904, 7.256, 12.515], [0.942, 1.291, 5.275], [7.701, 0.554, 7.579], [5.988, 5.991, 8.573], [3.509, 1.893, 8.528], [7.111, 10.377, 11.301], [7.747, 7.759, 11.543], [2.465, 3.335, 13.009], [0.524, 9.231, 5.404], [6.542, 8.844, 11.436], [4.229, 9.803, 13.305], [9.313, 1.392, 12.085], [8.339, 3.732, 8.35], [8.978, 5.898, 13.975], [3.242, 3.494, 8.537], [4.696, 9.592, 7.094], [5.389, 7.23, 6.324], [7.774, 2.646, 5.975], [4.857, 0.524, 6.392], [4.173, 8.086, 7.001], [8.26, 5.226, 10.573], [3.883, 7.493, 8.495], [3.593, 0.827, 5.409], [8.555, 3.731, 9.962], [3.227, 10.14, 12.055], [8.872, 6.631, 11.181], [1.544, 5.079, 7.362], [6.196, 0.616, 5.494], [8.644, 3.234, 16.374], [3.318, 2.221, 12.233], [9.914, 7.294, 10.121], [0.556, 6.672, 5.636], [9.134, 0.454, 9.764], [9.554, 6.115, 15.514], [10.387, 0.167, 5.762], [2.803, 8.039, 6.141], [2.924, 4.26, 7.132], [8.188, 1.039, 10.947], [10.269, 0.291, 7.372], [5.065, 2.994, 21.19], [8.523, 0.995, 21.842], [6.077, 4.694, 22.806], [3.102, 4.523, 20.071], [1.802, 6.441, 23.783], [5.006, 6.486, 21.351], [2.211, 3.132, 18.223], [1.769, 6.296, 19.862], [2.328, 4.285, 16.405], [0.126, 7.219, 17.294], [9.386, 5.528, 18.007], [8.445, 8.268, 21.83], [9.487, 1.192, 23.56], [8.26, 9.218, 15.273], [7.378, 9.955, 20.041], [6.075, 1.194, 22.813], [8.273, 2.942, 23.907], [3.132, 8.192, 23.744], [6.965, 6.447, 22.188], [5.767, 8.195, 15.507], [8.711, 8.198, 17.684], [1.802, 9.938, 23.786], [3.94, 8.163, 21.898], [6.966, 2.943, 22.188], [1.402, 3.068, 20.073], [8.271, 6.436, 23.903], [7.752, 6.403, 20.223], [5.83, 8.125, 18.565], [3.468, 9.821, 18.388], [0.442, 4.833, 20.47], [9.489, 4.693, 23.548], [6.893, 6.483, 16.866], [5.379, 10.155, 18.968], [3.128, 1.19, 23.734], [0.051, 2.934, 22.844], [1.853, 5.799, 14.707], [6.966, 9.944, 22.191], [8.443, 4.657, 21.851], [2.593, 6.317, 21.93], [8.271, 9.938, 23.913], [0.05, 6.44, 22.847], [0.049, 9.938, 22.856], [6.075, 8.194, 22.814], [0.762, 4.687, 24.62], [4.085, 4.719, 21.944], [4.016, 1.252, 21.898], [5.87, 6.191, 14.868], [8.862, 4.521, 19.804], [4.196, 3.08, 18.84], [1.526, 5.79, 17.698], [9.487, 8.192, 23.556], [8.716, 8.22, 19.753], [3.13, 4.694, 23.732], [0.002, 7.22, 19.421], [3.353, 1.431, 19.919], [2.638, 10.096, 21.93], [5.74, 1.683, 18.575], [7.785, 2.767, 20.344], [2.34, 9.781, 16.581], [5.006, 9.921, 21.075], [0.762, 1.192, 24.63], [9.236, 1.119, 19.904], [7.4, 3.979, 18.212], [3.264, 9.045, 14.468], [10.033, 2.915, 19.214], [1.801, 2.939, 23.781], [0.761, 8.187, 24.628], [4.2, 3.403, 16.817], [1.713, 9.952, 19.795], [0.721, 3.235, 15.998], [1.124, 9.033, 18.046], [2.576, 2.918, 21.951], [10.115, 1.853, 16.234], [8.164, 5.03, 16.805], [10.062, 9.729, 19.921], [7.749, 2.886, 14.45], [1.952, 7.482, 14.108], [4.497, 1.959, 15.322], [7.276, 2.221, 17.514], [6.77, 4.436, 15.295], [2.354, 8.202, 20.5], [3.503, 6.889, 18.776], [0.758, 1.196, 20.458], [7.554, 6.636, 13.99], [6.432, 2.008, 15.823], [6.59, 10.182, 17.255], [0.876, 2.977, 12.853], [6.727, 2.435, 13.184], [1.56, 7.997, 15.948], [7.223, 8.686, 16.474], [5.017, 6.508, 18.024], [0.519, 8.119, 13.548], [4.294, 6.056, 16.408], [0.824, 0.509, 16.279], [8.761, 1.176, 17.82], [2.708, 4.702, 12.195], [3.632, 0.87, 16.318], [3.075, 3.275, 14.542], [4.73, 0.68, 13.994], [9.026, 1.569, 14.71]]}, "run_times": ["melt and quench of 2 cells with the learned potential PET-MAD, 64 runs (172 atoms): 2,129 to 6,232 s each on 4 vCPUs (AMD EPYC, Intel Xeon).", "r²SCAN relaxation, 128 runs (172 atoms): 163 to 1,168 s each on 16 vCPUs (AMD EPYC, Intel Xeon).", "HSE06 single point, 4 runs (172 atoms): 788 to 1,011 s each on 16 vCPUs (AMD EPYC)."]}